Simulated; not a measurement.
{"formula": "Ta8Tc", "space_group": "I4/mmm", "property": "orbital make-up of the electronic states", "method": {"name": "r²SCAN, with Löwdin's projections of the states", "program": "our DFT code", "known_error": "In our tests on 61 crystals, our DFT code and VASP agreed within 0.05 eV on a centre and 1 point on a share nine times in ten, but another choice of orbitals often changes a share by 10 to 60% of itself, and typically moves a centre by 0.1 eV, or by 0.3 for an early metal's d and 0.7 for a metal's p."}, "notes": ["Our DFT code projects the states on free atoms' orbitals, made orthogonal by Löwdin's method, and our own script averages over energy, so counts and shares are approximate.", "A shell's centre is the mean energy of the middle 80% of its filled states, over all its element's atoms, and its marks are the means around their 10% and 90% points. Its count includes its share of the bonds, so a formally empty shell has one too.", "Energies are from the Fermi level, and states are counted down to −12 eV, or −17 for Ta 5d. A shell may have gaps between its marks, so its centre is a mean and needn't be a level. Weight in a distant band can pull a mark far out, and the centre too.", "Densities of states are of both spins, and are converged to about 5%, except beside narrow peaks and in dips. Those at the Fermi level are averaged over about 0.1 eV, so beside a steep edge they take in its tail.", "The rest of the states lies in shells that aren't named, such as most elements' outer s, or in no orbital, as between the atoms. Most metals' empty p shells aren't projected on, so their neighbours' counts and shares take in part of that weight.", "These states are calculated without spin–orbit coupling, which would split Ta 5d."], "structure": {"cell": {"a": 9.866, "c": 3.246}, "sites": [["Ta", "8h", 0.3381, 0.3381, 0], ["Ta", "8i", 0.3346, 0, 0], ["Tc", "2a", 0, 0, 0]], "relaxed_in": "r²SCAN", "starting_structure": "a calculated one from the Alexandria database"}, "values": {"filled_shells": {"Ta 5d": {"electrons_per_atom": 4.0, "centre_eV": -1.87, "lower_mark_eV": -4.0, "upper_mark_eV": -0.4}, "Tc 4d": {"electrons_per_atom": 6.1, "centre_eV": -2.32, "lower_mark_eV": -4.0, "upper_mark_eV": -0.8}}, "states_at_the_fermi_level_per_eV_per_atom": 0.91, "mean_states_per_eV_per_atom_in_ranges_from_the_fermi_level": {"−1.5 to 0 eV": 1.32, "−0.3 to 0 eV": 1.13, "0 to 0.3 eV": 0.91, "0 to 1.5 eV": 0.51}, "shares_at_the_fermi_level_percent": {"Ta 5d": 80, "Tc 4d": 5, "the rest": 16}, "states_at_the_fermi_level_per_eV_per_atom_of_its_element": {"Ta 5d": 0.81, "Tc 4d": 0.37}}, "ground_state": {"method": "r²SCAN", "program": "our DFT code", "energy_above_hull_meV_per_atom": 25, "magnetic_order": "none"}, "notes_on_the_results": {"notes": ["Within 1.5 eV of the Fermi level the density of states, per eV and atom and averaged over about 0.1 eV, is highest (1.53) at −0.45 eV. It stays above half of that from −2.23 to +0.38 eV, which reaches beyond those 1.5 eV. Within 1.5 eV of the Fermi level it is lowest (0.27) at +0.90 eV."]}, "run_times": {"this_property": ["Our DFT code, r²SCAN single point with density of states (9 atoms, 12×12×12 k-mesh, 21×21×21 k-mesh for the density of states): 57 s on 16 vCPUs (Intel Xeon)."]}}